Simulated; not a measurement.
{"formula": "Ag2ZnGa3", "space_group": "Pmm2", "property": "plasma frequency and Fermi velocity", "method": {"name": "r²SCAN", "program": "The DFT code and BoltzTraP2 26.3.1", "known_error": "In our tests on 28 metals, its plasma frequencies missed the measured ones by 13% in the median and were mostly too high, most of all in the magnets Fe and FeSn, at 1.7 and 2.6 times the measured."}, "notes": ["BoltzTraP2 interpolated the bands from 5888 irreducible k-points. The sums over the Fermi surface are at 300 K, without spin–orbit coupling. The plasma frequency is Drude's, unscreened. All electrons are taken to have one mean free path λ, which isn't calculated. Correlations that make electrons heavier are left out."], "values": {"plasma_frequency_eV": 7.57, "rms_fermi_velocity_1e5_m_per_s": 11.0, "resistivity_times_mean_free_path_1e-16_ohm_m2": 10.1, "lowest_plasma_frequency_eV": 7.33, "highest_plasma_frequency_eV": 7.93, "resistivity_times_mean_free_path_along_best_axis_1e-16_ohm_m2": 9.84, "resistivity_times_mean_free_path_along_worst_axis_1e-16_ohm_m2": 10.6}, "structure": {"cell": {"a": 2.795, "b": 4.243, "c": 8.806}, "sites": [["Ag", "1a", 0, 0, 0], ["Ag", "1b", 0, 0.5, 0.4333], ["Zn", "1c", 0.5, 0, 0.307], ["Ga", "1c", 0.5, 0, 0.6156], ["Ga", "1d", 0.5, 0.5, 0.1286], ["Ga", "1d", 0.5, 0.5, 0.8023]], "relaxed_in": "r²SCAN", "starting_structure": "a calculated one from the Alexandria database"}, "ground_state": {"method": "r²SCAN", "program": "dft", "energy_above_hull_meV_per_atom": 138, "magnetic_order": "none"}, "notes_on_the_results": {"notes": ["The plasma frequency is 7.93 eV along c, 7.43 along b and 7.33 along a, with a root mean square of 7.57. On their own k-mesh, these sums have 0.31 states per eV and atom at the Fermi level.", "The resistivity times λ is 9.84 × 10⁻¹⁶ Ω m² along c, 10.0 along a and 10.6 along b, with a harmonic mean of 10.1."]}, "run_times": {"this_property": ["r²SCAN single point with band energies (6 atoms, 420 k-points, bands at 138 k-points): 32 s on 4 vCPUs (Intel Xeon).", "r²SCAN single point with band energies, 12 runs (6 atoms, 420 k-points): from 4 s (bands at 324 k-points) to 52 s (bands at 1,472 k-points) on 16 vCPUs, summing to 4.0 min.", "BoltzTraP2, band interpolation and Boltzmann transport, 4 runs (6 atoms): from 10 s (5 bands, 324 irreducible k-points) to 37 s (6 bands, 2,231 irreducible k-points) on 4 vCPUs (AMD EPYC), summing to 75 s.", "BoltzTraP2, band interpolation and Boltzmann transport (6 atoms, 6 bands, 5,888 irreducible k-points): 2.1 min on 32 vCPUs (AMD EPYC).", "Together these used 2.3 vCPU-hours."]}}